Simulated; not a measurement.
{"formula": "CaRh12B6", "space_group": "R-3m", "property": "plasma frequency and Fermi velocity", "method": {"name": "r²SCAN", "program": "The DFT code and BoltzTraP2 26.3.1", "known_error": "In our tests on 28 metals, its plasma frequencies missed the measured ones by 13% in the median and were mostly too high, most of all in the magnets Fe and FeSn, at 1.7 and 2.6 times the measured."}, "notes": ["BoltzTraP2 interpolated the bands from 2045 irreducible k-points. The sums over the Fermi surface are at 300 K, without spin–orbit coupling. The plasma frequency is Drude's, unscreened. All electrons are taken to have one mean free path λ, which isn't calculated. Correlations that make electrons heavier are left out."], "values": {"plasma_frequency_eV": 3.1, "rms_fermi_velocity_1e5_m_per_s": 2.43, "resistivity_times_mean_free_path_1e-16_ohm_m2": 14.0, "lowest_plasma_frequency_eV": 2.95, "highest_plasma_frequency_eV": 3.36, "resistivity_times_mean_free_path_along_best_axis_1e-16_ohm_m2": 13.0, "resistivity_times_mean_free_path_along_worst_axis_1e-16_ohm_m2": 14.6}, "structure": {"cell": {"a": 10.144, "c": 8.013}, "sites": [["Ca", "3a", 0, 0, 0], ["Rh", "18g", 0.3663, 0, 0.5], ["Rh", "18h", 0.0886, 0.9114, 0.3634], ["B", "18h", 0.1459, 0.8541, 0.6204]], "relaxed_in": "r²SCAN", "starting_structure": "a calculated one from the Alexandria database"}, "ground_state": {"method": "r²SCAN", "program": "dft", "energy_above_hull_meV_per_atom": 40, "magnetic_order": "none"}, "notes_on_the_results": {"notes": ["The plasma frequency is 2.95 eV in the ab plane and 3.36 along c, with a root mean square of 3.10. On their own k-mesh, these sums have 0.78 states per eV and atom at the Fermi level.", "The resistivity times λ is 14.6 × 10⁻¹⁶ Ω m² in the ab plane and 13.0 along c, with a harmonic mean of 14.0."]}, "run_times": {"this_property": ["r²SCAN single point with band energies, 11 runs (19 atoms, 6×6×6 k-mesh): from 13 s (bands at 44 k-points) to 2.2 min (bands at 320 k-points) on 16 vCPUs, summing to 8.4 min.", "BoltzTraP2, band interpolation and Boltzmann transport, 5 runs (19 atoms, 12 bands): from 3 s (44 irreducible k-points) to 24 s (2,045 irreducible k-points) on 4 vCPUs (AMD EPYC), summing to 40 s.", "Together these used 2.3 vCPU-hours."]}}